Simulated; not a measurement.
{"formula": "PtTiS4", "space_group": "C2/m", "property": "relaxed structure and formation energy", "method": {"name": "r²SCAN+rVV10", "program": "dft", "known_error": "On layered crystals in our tests, it missed measured formation enthalpies by 0.08 eV per atom and volumes by 1.9% on average. Its competing phases and elements may have used any of our builds. Put on one zero, their energies agreed within 0.13 meV per atom in nine of ten, but about one magnetic run in fifty ended in another state."}, "notes": ["A learned potential took the relaxation's first steps, and DFT finished it. No distortion of lower symmetry was looked for, except any that an order of spins or orbitals brings, so the crystal may be unstable against one.", "The values with spin–orbit coupling rest on a further run, with no atom moved. All the others leave it out.", "The hull is built from a list of measured and predicted phases of these elements, in the same method. Most of those were relaxed by a learned potential and then loosely by DFT, which in a few left the potential's cell as it was.", "In our tests the cohesive energies of 22 transition metals missed by 0.4 eV per atom on average, and a compound carries its elements' errors in proportion.", "A label such as S1 counts that element's sites, in the structure's order.", "Our list of phases has no other structure of this formula, so none was compared."], "caution": "Some of these results are doubtful; see the notes after them.", "values": {"formation_energy_eV_per_atom": -0.898, "energy_above_hull_meV_per_atom": 81, "cohesive_energy_eV_per_atom": 4.79, "band_gap_eV": 0.44, "gap_is_direct": false, "least_direct_gap_eV": 0.64, "density_g_per_cm3": 5.29, "volume_Å3_per_atom": 19.43, "magnetic_order": "none", "formation_energy_with_spin_orbit_eV_per_atom": -0.901, "band_gap_with_spin_orbit_eV": 0.47, "least_direct_gap_with_spin_orbit_eV": 0.61, "dimensions_of_bonding": 2, "is_polar": false, "nearest_neighbours_Å": {"Pt–S": 2.39, "Ti–S": 2.43}, "neighbours": {"Pt": "6 S (4 at 2.39 and 2 at 2.41 Å) [PtS₆ octahedron]", "Ti": "6 S (4 at 2.43 and 2 at 2.44 Å) [TiS₆ octahedron]", "S1": "1 Pt at 2.41 Å and 2 Ti at 2.43 Å", "S2": "2 Pt at 2.39 Å and 1 Ti at 2.44 Å"}, "shortest_distances_of_other_pairs_Å": {"Pt–Ti": 3.4, "Pt–Pt": 3.47, "Ti–Ti": 3.47}, "lowest_mixture_of_other_formulas": [{"formula": "PtS2", "space_group": "P-3m1", "share_of_atoms": 0.5, "formation_energy_eV_per_atom": -0.444, "structure_is_from": "the Materials Project"}, {"formula": "TiS2", "space_group": "P-3m1", "share_of_atoms": 0.5, "formation_energy_eV_per_atom": -1.515, "structure_is_from": "the Materials Project"}], "energy_above_that_mixture_meV_per_atom": 81}, "structure": {"cell": {"a": 12.703, "b": 3.473, "c": 5.854, "beta": 115.46}, "sites": [["Pt", "2a", 0, 0, 0], ["Ti", "2d", 0, 0.5, 0.5], ["S", "4i", 0.1222, 0, 0.449], ["S", "4i", 0.3803, 0, 0.0444]], "relaxed_in": "r²SCAN+rVV10", "before_relaxation": {"source": "a calculated one from the Open Quantum Materials Database", "space_group": "C2/m", "cell": {"a": 13.607, "b": 3.49, "c": 5.837, "beta": 113.89}, "sites": [["Pt", "2a", 0, 0, 0], ["Ti", "2d", 0, 0.5, 0.5], ["S", "4i", 0.1138, 0, 0.4441], ["S", "4i", 0.3886, 0, 0.0505]]}}, "notes_on_the_results": {"notes": ["With a gap as narrow as this crystal's, r²SCAN+rVV10 can put the wrong valley lowest, as it does in Ge.", "Through its 6 S, Pt shares edges with 2 Pt and 4 Ti. Through its 6 S, Ti shares edges with 4 Pt and 2 Ti.", "The strongest bonds, judged by their lengths, form layers, and the shortest contact between those is S–S at 3.50 Å.", "The formation energy is relative to fcc Pt, ω-Ti (lower in r²SCAN+rVV10 than its usual form) and orthorhombic S₈.", "No lower state came from starting with parallel or opposed spins.", "The band gap is indirect, from the zone-boundary point k = (0, 0, 0.5) to a point near k = (1.14, 0.26, −0.25). The least direct gap lies at the zone-boundary point k = (0, 0, 0.5). Here k is in the reciprocal axes of the conventional cell.", "In r²SCAN+rVV10, a gap as narrow as this crystal's is often half the real one, or less."]}, "run_times": {"relaxation_and_ground_state": ["The learned potential PET-MAD, first guess at the structure, which DFT may not use (6 atoms): 10 s on 4 vCPUs (AMD EPYC).", "r²SCAN+rVV10 single point, 5 runs (6 atoms): from 5 s (120 k-points, light settings) to 10 s (384 k-points) on 4 vCPUs (AMD EPYC), summing to 35 s.", "r²SCAN+rVV10 single point (12 atoms, 60 k-points, spin-polarised, light settings): 6 s on 16 vCPUs (AMD EPYC).", "r²SCAN+rVV10 relaxation, 2 runs (6 atoms): 7 s (160 k-points, 7 steps) and 9 s (384 k-points, 5 steps) on 16 vCPUs (AMD EPYC).", "r²SCAN+rVV10 single point with band energies (6 atoms, 192 k-points, bands at 282 k-points): 9 s on 16 vCPUs (AMD EPYC).", "r²SCAN+rVV10 single point with band energies, 2 runs (6 atoms, 192 k-points): 7 s (bands at 15 k-points) and 8 s (bands at 20 k-points) on 4 vCPUs (AMD EPYC).", "r²SCAN+rVV10+SOC single point with band energies (6 atoms, 120 k-points, bands at 11 k-points): 8 s on 16 vCPUs (AMD EPYC).", "Together these used 14 vCPU-minutes."]}}